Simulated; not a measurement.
{"formula": "CuSe", "space_group": "Cmcm", "property": "orbital make-up of the electronic states", "method": {"name": "r²SCAN, with Löwdin's projections of the states", "program": "our DFT code", "known_error": "In our tests on 61 crystals, our DFT code and VASP agreed within 0.05 eV on a centre and 1 point on a share nine times in ten, but another choice of orbitals often changes a share by 10 to 60% of itself, and typically moves a centre by 0.1 eV, or by 0.3 for an early metal's d and 0.7 for a metal's p."}, "notes": ["Our DFT code projects the states on free atoms' orbitals, made orthogonal by Löwdin's method, and our own script averages over energy, so counts and shares are approximate.", "A shell's centre is the mean energy of the middle 80% of its filled states, over all its element's atoms, and its marks are the means around their 10% and 90% points. Its count includes its share of the bonds, so a formally empty shell has one too.", "Energies are from the Fermi level, and states are counted down to −12 eV, or −17 for Se 4p. A shell may have gaps between its marks, so its centre is a mean and needn't be a level. Weight in a distant band can pull a mark far out, and the centre too.", "Densities of states are of both spins, and are converged to about 5%, except beside narrow peaks and in dips. Those at the Fermi level are averaged over about 0.1 eV, so beside a steep edge they take in its tail.", "The rest of the states lies in shells that aren't named, such as most elements' outer s, or in no orbital, as between the atoms. Most metals' empty p shells aren't projected on, so their neighbours' counts and shares take in part of that weight.", "These states are calculated without spin–orbit coupling, which would split Se 4p.", "The remaining notes are on the crystal's structure and ground state.", "A real form can lie above another if it is made at high pressure or temperature. DFT can also misrank two forms, as r²SCAN puts rutile above anatase, and hcp Co above bcc."], "values": {"filled_shells": {"Cu 3d": {"electrons_per_atom": 9.7, "centre_eV": -2.28, "lower_mark_eV": -3.9, "upper_mark_eV": -1.1}, "Se 4p": {"electrons_per_atom": 4.6, "centre_eV": -3.82, "lower_mark_eV": -5.9, "upper_mark_eV": -0.7}}, "states_at_the_fermi_level_per_eV_per_atom": 0.3, "mean_states_per_eV_per_atom_in_ranges_from_the_fermi_level": {"−1.5 to 0 eV": 0.89, "−0.3 to 0 eV": 0.41, "0 to 0.3 eV": 0.27, "0 to 1.5 eV": 0.14}, "shares_at_the_fermi_level_percent": {"Se 4p": 54, "Cu 3d": 39, "the rest": 6}, "states_at_the_fermi_level_per_eV_per_atom_of_its_element": {"Cu 3d": 0.24, "Se 4p": 0.33}}, "structure": {"cell": {"a": 3.933, "b": 6.993, "c": 17.148}, "sites": [["Cu", "4c", 0, 0.081, 0.25], ["Cu", "8f", 0, 0.1522, 0.6112], ["Se", "4c", 0, 0.7538, 0.25], ["Se", "8f", 0, 0.4857, 0.5699]], "relaxed_in": "r²SCAN", "starting_structure": "a calculated one from the Materials Project"}, "ground_state": {"method": "r²SCAN", "program": "our DFT code", "energy_above_hull_meV_per_atom": 19, "magnetic_order": "none"}, "notes_on_the_results": {"notes": ["Within 1.5 eV of the Fermi level the density of states, per eV and atom and averaged over about 0.1 eV, is highest (1.40) at the lower end of that range. Within 1.5 eV of the Fermi level it is lowest (0.030) at +1.00 eV.", "The remaining notes are on the crystal's structure and ground state.", "The crystal lies 19 meV per atom above another structure of this formula, one from our own calculations in space group P-3m1."]}, "run_times": {"this_property": ["Our DFT code, r²SCAN single point with density of states (12 atoms, 300 k-points, 1,444-point k-mesh for the density of states): 42 s on 16 vCPUs (AMD EPYC)."]}}